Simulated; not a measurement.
{"formula": "HfNbAl", "space_group": "Imma", "property": "electric field gradients and quadrupole couplings", "method": {"name": "r²SCAN", "program": "dft", "known_error": "In our tests on 74 crystals, 83 quadrupole couplings of various elements lay typically 10% from the measured ones, and within 25% four times in five, though small ones can be far off."}, "notes": ["The gradients are for atoms at rest. Vzz is the tensor's principal value of largest size. A coupling is the size of eQVzz/h, for the isotope's tabulated quadrupole moment Q (Stone, IAEA, INDC(NDS)-0833, 2021).", "Spin–orbit coupling is left out, which can move the gradients at and beside Hf. In our tests it moved some heavy elements' by next to nothing, and Bi's in Bi₂Se₃ by over half."], "caution": "Some of these results are doubtful; see the notes after them.", "structure": {"cell": {"a": 5.291, "b": 5.389, "c": 7.922}, "sites": [["Hf", "4e", 0, 0.25, 0.6213], ["Nb", "4c", 0.25, 0.25, 0.25], ["Al", "4a", 0, 0, 0]], "relaxed_in": "r²SCAN", "starting_structure": "a calculated one from the Alexandria database"}, "values": {"sites": {"Hf": {"Vzz_1e21_V_per_m2": -9.39, "asymmetry": 0.23, "isotope": "177Hf", "quadrupole_coupling_size_MHz": 765, "highest_NQR_line_MHz": 163}, "Nb": {"Vzz_1e21_V_per_m2": 12.3, "asymmetry": 0.09, "isotope": "93Nb", "quadrupole_coupling_size_MHz": 95.2, "highest_NQR_line_MHz": 15.9}, "Al": {"Vzz_1e21_V_per_m2": 3.23, "asymmetry": 0.85, "Vzz_axis": "at 34° to its shortest bond (to Al)", "isotope": "27Al", "quadrupole_coupling_size_MHz": 11.5, "highest_NQR_line_MHz": 3.1}}}, "ground_state": {"method": "r²SCAN", "program": "dft", "energy_above_hull_meV_per_atom": 59, "magnetic_order": "none"}, "notes_on_the_results": {"notes": ["By Löwdin's projections, Al's p orbital along the axis of Vzz holds 0.71 electrons, and the two across it 0.89 each on average. These counts move charge from anions to cations, so they compare only between sites with like neighbours, and to about 0.03 electron. In our tests an imbalance of under 0.2 electron followed the gradient poorly.", "At Hf and Nb, a coarser mesh of k-points may change the gradient by up to a quarter, or by 0.04 × 10²¹ V/m² where it is small.", "Where the asymmetry is near 1, Vzz's sign and axis say little."]}, "run_times": {"this_property": ["r²SCAN single point with electric field gradients (6 atoms, 3,840 k-points): 24 s on 16 vCPUs (AMD EPYC).", "r²SCAN single point with electric field gradients (6 atoms, 1,536 k-points): 26 s on 4 vCPUs (AMD EPYC).", "r²SCAN single point (6 atoms, 784 k-points): 22 s on 4 vCPUs (AMD EPYC).", "Together these used 9.6 vCPU-minutes."]}}